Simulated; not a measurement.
{"what": "Modifying a surface, as before an etch: added HF, on bare wurtzite ZnO(10-10)", "coverage": "2 HF molecules in the cell, which is 1.5 per nm², or 1/4 for each (1×1) cell of the unreconstructed face", "series": "The coverage changes, through 1, 2, 4, 6, 8 and 12 in the cell.", "method": "Plane-wave PAW DFT in our DFT code, with a smooth cutoff centred on 570 eV, a Γ-centred 2×2 mesh, a dipole correction, and Gaussian smearing of 0.02 eV, extrapolated to zero. Slabs and gases were relaxed in r²SCAN+rVV10. RPBE, rev-vdW-DF2 and HSE06 are single points on the r²SCAN+rVV10 structures and lattice, and of those only rev-vdW-DF2 has dispersion. The cell keeps the untreated lattice, so a modified layer can be strained. Energies have no zero-point, thermal or spin–orbit terms, and none is a barrier. Each slab's energy had a search for lower electronic states, spin-polarised ones included (a lighter one in HSE06). Each gas is the lowest of a few shapes, in each functional's own lowest spin, which needn't be the measured ground state.", "starting_surface": "Zn₆₄O₆₄, over 134.1 Å². The slab was cut from the bulk crystal, with 4 bilayers, of which the lowest 2 are held. Its back is bare and relaxed.", "search": "Basin hopping with short anneals, on the learned potentials PET-MAD-XS and PET-MAD-S (1.6), which have no spin, tried 6,667 structures, with the added atoms on the surface, in its bonds and beneath it. The lowest structures with other added elements were also tried here, first on a learned potential. The surface's own atoms could move, but none was added or lost. A structure didn't count if a molecule had come off (but for a hydride that hydrogen bonds hold), if two like added atoms had bonded, if one lay among the held atoms, or if it stood over 6 Å above the starting top. DFT calculated 16 of them and relaxed 13, with PET-MAD-S choosing the optimiser's steps. The lowest in this cell needn't be the real surface's form, nor one that it can reach.", "known_errors": "This surface's values haven't been checked against measurements. On elemental metals, r²SCAN+rVV10 overbound 14 measured adatoms by a mean 12% of their bonds (0.41 eV), and RPBE erred by 5%. Against nine measured enthalpies of reactions among main-group gases, the bare electronic energies were off by a mean 2% (0.16 eV) in r²SCAN+rVV10, 8% in RPBE, 5% in rev-vdW-DF2 and 2% in HSE06. Against four of tungsten's fluorides, which also lack spin–orbit coupling, r²SCAN+rVV10 overbound by a mean 7% (0.9 eV). Removal energies haven't been checked against measurements, and aren't etch rates. They can jump by several eV between coverages, with how well the hole heals. Of about 1,600 whose remaining atoms another calculation also reached, a fifth were over 10% lower with the rest in its lowest known form. RPBE's removal energies can be far below the others'. In one test each on Si, TiN and HfO₂, relaxing the slabs in RPBE at its own volume raised them by 1, 5 and 19% (up to 0.65 eV), which closed under a fifth of that difference. A second search, twice as hard and from another seed, ended over 0.05 eV a cell above or below the first in 3 of 78 plain overlayers, and in 33 of 76 rebuilt layers. Those 33 differed by a median 3% of the mean reaction energy (0.04 eV), and four by over 10%. On the same structures and one k-point, VASP differed from our DFT code by a mean 0.7% in both 173 reaction energies (0.01 eV) and 100 removal energies (0.03 eV).", "lowest_structure_in_r²SCAN+rVV10": "The added atoms lie on the surface, and break none of its back bonds. Still whole: 0 of the 2 HF.", "reaction_energies_eV (negative is downhill)": [{"reaction": "HF(g) → HF(surface, split or whole)", "mean_from_the_starting_surface": {"r²SCAN+rVV10": -1.75, "RPBE": -1.3, "rev-vdW-DF2": -1.58, "HSE06": -1.61}, "methods_on_its_sign": "they agree", "mean_from_1_to_2_in_the_cell": {"r²SCAN+rVV10": -1.96, "RPBE": -1.52, "rev-vdW-DF2": -1.83, "HSE06": -1.88}}], "taking_off_an_atom": {"about": "The energy to take one atom of the surface into the gas, alone or with ligands from within 5 Å. PET-MAD-S ranked up to 12 unlike atoms that have enough within that reach, mostly with only their own and the nearest others, and DFT relaxed what the easiest of those left behind. That had no further search, so each value is an upper bound on its reaction's energy in this cell. A lone atom was taken from a modified site. Bonds and moves are net changes, since a like atom can drop into the hole. Only these products were tried.", "from_this_surface": [{"leaves_as": "ZnF₂(g)", "its_unpaired_electrons_in_r²SCAN+rVV10": 0, "energy_eV": {"r²SCAN+rVV10": 3.83, "RPBE": 2.26, "rev-vdW-DF2": 3.26, "HSE06": 3.24}, "methods_on_the_sign": "they agree", "bonds_cut": {"Zn–O": 3, "Zn–F": 1}, "net_bonds_gained_by_the_rest": {"Zn–O": 1}, "its_ligands": "It had 1 of its 2 ligands, and took 1 from other atoms.", "atoms_tried": 2, "largest_move_of_the_rest_Å": 0.87}, {"leaves_as": "H₂O(g)", "its_unpaired_electrons_in_r²SCAN+rVV10": 0, "energy_eV": {"r²SCAN+rVV10": 2.11, "RPBE": 1.42, "rev-vdW-DF2": 1.95, "HSE06": 1.88}, "methods_on_the_sign": "they agree", "bonds_cut": {"Zn–O": 3, "O–H": 1}, "net_bonds_gained_by_the_rest": {"Zn–F": 2}, "its_ligands": "It had 1 of its 2 ligands, and took 1 from other atoms.", "atoms_tried": 2, "largest_move_of_the_rest_Å": 2.66, "with_the_rest_in_its_lowest_known_form": {"about": "Another calculation reached a lower structure of the remaining atoms, as the surface with O replaced by 2 F (1 in the cell). Getting there from this one may take several hops, which weren't calculated.", "energy_eV": {"r²SCAN+rVV10": 1.8, "RPBE": 1.24, "rev-vdW-DF2": 1.7, "HSE06": 1.67}}}]}, "the_modified_layer": {"about": "All in r²SCAN+rVV10, as means over each group. For the surface's own atoms, two numbers are the values before and after the modification. Bonds are judged by distance. A back bond joins two of the starting surface's atoms, other than H and terminal groups, and counts as broken once it's 25% longer or another atom has gone into it. ICOHP (more negative for a stronger covalent bond, and not a bond energy) and the bond order ICOBI come from our DFT code's own, still provisional projection, and compare only between bonds of the same elements. Bader's charges are left out where their basins are in doubt. Löwdin's depend on the projection, and show only trends.", "added_atoms": [{"atoms": "2 F, bonded to 1 Zn", "height_over_those_Å": 1.42, "Bader_charge_e": -0.77, "Löwdin_charge_e": -0.7, "F–Zn": {"length_Å": 1.864, "ICOHP_eV": -2.08, "ICOBI": 0.25}}, {"atoms": "2 H, bonded to 1 O", "height_over_those_Å": 0.81, "Bader_charge_e": 0.66, "Löwdin_charge_e": 0.41, "H–O": {"length_Å": 1.003, "ICOHP_eV": -8.94, "ICOBI": 0.68}}], "lowest_and_highest_added_atom_over_the_starting_top_Å": [0.82, 1.52], "mean_distance_to_the_nearest_like_added_atom_Å": {"F": 5.2, "H": 5.2}, "the_surface's_atoms": [{"atoms": "2 O, bonded to 1 H of the added atoms", "rise_Å": 0.01, "Bader_charge_e": [-1.24, -1.29], "change_of_Löwdin_charge_e": 0.22, "back_bonds_an_atom": {"before": 3.0, "kept": 3.0}, "kept_back_bonds": {"to": "Zn", "length_Å": [1.885, 1.999], "ICOHP_eV": [-2.56, -1.81], "ICOBI": [0.339, 0.223]}}, {"atoms": "2 Zn, bonded to 1 F of the added atoms", "rise_Å": 0.45, "Bader_charge_e": [1.24, 1.36], "change_of_Löwdin_charge_e": 0.07, "back_bonds_an_atom": {"before": 3.0, "kept": 3.0}, "kept_back_bonds": {"to": "O", "length_Å": [1.888, 1.98], "ICOHP_eV": [-2.41, -1.87], "ICOBI": [0.328, 0.23]}}], "broken_back_bonds_in_the_cell": 0}, "levels_eV": {"about": "The edges are the highest filled and lowest empty levels on the mesh, from the vacuum over the top face. The whole slab's are often states of its untreated back. They are a thin slab's, which may be surface states, and aren't the bulk's ionisation energy or electron affinity.", "edges": {"r²SCAN+rVV10": {"before": {"whole_slab": [-5.91, -4.65]}, "after": {"whole_slab": [-6.52, -5.21]}}, "HSE06": {"before": {"whole_slab": [-6.7, -4.17]}, "after": {"whole_slab": [-7.35, -4.77]}}}, "rise_of_the_vacuum_level_over_the_held_atoms'_potential": {"r²SCAN+rVV10": 0.58, "RPBE": 0.59, "rev-vdW-DF2": 0.56, "HSE06": 0.63}}, "other_structures": {"others_that_r²SCAN+rVV10_relaxed_to_within_0.01_to_0.2_eV_a_cell": 1, "some_with_other_sites_or_bonds (which needn't be the next lowest)": [{"r²SCAN+rVV10_energy_above_this_one_eV_a_cell": 0.21, "added_atoms": "2 F bonded to 2 Zn; 2 H bonded to 1 O. Broken bonds of the surface's own: 0."}, {"r²SCAN+rVV10_energy_above_this_one_eV_a_cell": 0.27, "added_atoms": "2 H bonded to 1 O; 1 F bonded to 1 Zn; 1 F bonded to 3 Zn. Broken bonds of the surface's own: 2. New ones: 1."}]}, "structure": {"about": "Relaxed in r²SCAN+rVV10, in Cartesian Å, and without its 64 deepest atoms.", "cell": [[12.903, 0.0, 0.0], [0.0, 10.392, 0.0], [0.0, 0.0, 29.0]], "added": ["F 4.84 1.32 12.84", "F 4.84 6.52 12.84", "H 4.84 5.08 12.14", "H 4.84 10.28 12.14"], "others": ["Zn 4.84 2.54 11.42", "Zn 4.84 7.73 11.42", "O 4.84 4.50 11.33", "O 4.84 9.69 11.33", "O 11.29 9.74 11.30", "O 11.29 4.54 11.30", "O 1.63 4.54 11.30", "O 1.63 9.74 11.30", "O 8.04 4.54 11.30", "O 8.04 9.74 11.30", "Zn 8.04 2.72 10.99", "Zn 8.04 7.92 10.99", "Zn 1.64 2.72 10.99", "Zn 1.64 7.92 10.99", "Zn 11.29 7.93 10.98", "Zn 11.29 2.73 10.98", "Zn 0.01 5.15 10.51", "Zn 0.01 10.35 10.51", "Zn 9.67 5.15 10.51", "Zn 9.67 10.35 10.51", "Zn 3.18 5.19 10.42", "Zn 3.18 10.39 10.42", "Zn 6.50 5.19 10.42", "Zn 6.50 10.39 10.42", "O 0.01 7.12 10.36", "O 0.01 1.93 10.36", "O 9.67 7.12 10.36", "O 9.67 1.92 10.36", "O 6.41 1.95 10.35", "O 3.27 1.95 10.35", "O 6.41 7.15 10.35", "O 3.27 7.15 10.35", "O 0.01 4.53 8.55", "O 0.01 9.73 8.55", "O 9.67 4.53 8.55", "O 9.67 9.73 8.55", "O 3.24 4.54 8.54", "O 3.24 9.74 8.54", "O 6.44 9.74 8.54", "O 6.44 4.54 8.54", "Zn 3.25 2.58 8.47", "Zn 6.43 2.58 8.47", "Zn 6.43 7.78 8.47", "Zn 3.25 7.78 8.47", "Zn 0.01 7.77 8.45", "Zn 0.01 2.57 8.45", "Zn 9.67 2.57 8.45", "Zn 9.67 7.77 8.45", "Zn 11.29 5.15 7.65", "Zn 11.29 10.34 7.65", "Zn 1.61 5.16 7.64", "Zn 1.61 10.36 7.64", "Zn 8.07 5.16 7.64", "Zn 8.07 10.36 7.64", "Zn 4.84 5.17 7.62", "Zn 4.84 10.37 7.62", "O 1.63 1.94 7.57", "O 1.63 7.13 7.57", "O 8.05 1.94 7.57", "O 8.05 7.13 7.57", "O 11.29 1.93 7.57", "O 11.29 7.13 7.57", "O 4.84 1.94 7.55", "O 4.84 7.14 7.55"]}, "run_times": ["r²SCAN+rVV10 relaxation of the starting surface in our DFT code, with other functionals' single points (128 atoms): 846 s on 16 vCPUs (AMD EPYC).", "r²SCAN+rVV10 relaxations of a gas in our DFT code, with other functionals' single points, 3 runs (2 to 3 atoms): 800 to 1,851 s each on 8 vCPUs (AMD EPYC, Intel Xeon).", "relaxations with the treatment undone, on the learned potential PET-MAD-S (1.6): 25 s on 16 vCPUs (AMD EPYC).", "HSE06 single points in our DFT code, from r²SCAN+rVV10's states, 2 runs (128 to 132 atoms): 46 to 105 s each on one H200.", "basin hopping on the learned potentials PET-MAD-XS and PET-MAD-S (1.6), 2 runs (132 atoms): 1,456 to 1,543 s each on 16 vCPUs (AMD EPYC, Intel Xeon).", "r²SCAN+rVV10 relaxations of a coverage's candidates in our DFT code, with other functionals' single points (132 atoms): 3,368 s on 16 vCPUs (AMD EPYC).", "relaxations with a learned potential, and not DFT (132 atoms): 1 s on one shared H100.", "r²SCAN+rVV10 relaxations of the surfaces that products leave behind, in our DFT code, with other functionals' single points (129 atoms): 1,647 s on 16 vCPUs (AMD EPYC)."]}